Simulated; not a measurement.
{"formula": "Ni3Sn", "space_group": "Pm-3m", "property": "orbital make-up of the electronic states", "method": {"name": "r²SCAN, with Löwdin's projections of the states", "program": "our DFT code", "known_error": "In our tests on 61 crystals, our DFT code and VASP agreed within 0.05 eV on a centre and 1 point on a share nine times in ten, but another choice of orbitals often changes a share by 10 to 60% of itself, and typically moves a centre by 0.1 eV, or by 0.3 for an early metal's d and 0.7 for a metal's p."}, "notes": ["Our DFT code projects the states on free atoms' orbitals, made orthogonal by Löwdin's method, and our own script averages over energy, so counts and shares are approximate.", "A shell's centre is the mean energy of the middle 80% of its filled states, over all its element's atoms, and its marks are the means around their 10% and 90% points. Its count includes its share of the bonds, so a formally empty shell has one too.", "Energies are from the Fermi level, and states are counted down to −12 eV, or −17 for Sn 5s and Sn 5p. A shell may have gaps between its marks, so its centre is a mean and needn't be a level. Weight in a distant band can pull a mark far out, and the centre too.", "Densities of states are of both spins, and are converged to about 5%, except beside narrow peaks and in dips. Those at the Fermi level are averaged over about 0.1 eV, so beside a steep edge they take in its tail.", "The rest of the states lies in shells that aren't named, such as most elements' outer s, or in no orbital, as between the atoms. Most metals' empty p shells aren't projected on, so their neighbours' counts and shares take in part of that weight.", "These states are calculated without spin–orbit coupling, which would split Sn 5p."], "values": {"filled_shells": {"Ni 3d": {"electrons_per_atom": 8.9, "centre_eV": -1.71, "lower_mark_eV": -3.4, "upper_mark_eV": -0.5}, "Sn 5s": {"electrons_per_atom": 1.5, "centre_eV": -8.46, "lower_mark_eV": -10.6, "upper_mark_eV": -2.8}, "Sn 5p": {"electrons_per_atom": 2.9, "centre_eV": -4.5, "lower_mark_eV": -7.2, "upper_mark_eV": -2.1}}, "states_at_the_fermi_level_per_eV_per_atom": 0.53, "mean_states_per_eV_per_atom_in_ranges_from_the_fermi_level": {"−1.5 to 0 eV": 2.28, "−0.3 to 0 eV": 1.24, "0 to 0.3 eV": 0.23, "0 to 1.5 eV": 0.41}, "shares_at_the_fermi_level_percent": {"Ni 3d": 96, "Sn 5p": 2, "Sn 5s": 1, "the rest": 1}, "states_at_the_fermi_level_per_eV_per_atom_of_its_element": {"Ni 3d": 0.68, "Sn 5s": 0.012, "Sn 5p": 0.046}}, "structure": {"cell": {"a": 3.688}, "sites": [["Ni", "3c", 0, 0.5, 0.5], ["Sn", "1a", 0, 0, 0]], "relaxed_in": "r²SCAN", "starting_structure": "a measured one from the Crystallography Open Database"}, "ground_state": {"method": "r²SCAN", "program": "our DFT code", "energy_above_hull_meV_per_atom": 6, "magnetic_order": "none"}, "notes_on_the_results": {"notes": ["Within 1.5 eV of the Fermi level the density of states, per eV and atom and averaged over about 0.1 eV, is highest (4.62) at −1.10 eV. It stays above half of that from −1.33 to −0.63 eV. Within 1.5 eV of the Fermi level it is lowest (0.19) at +0.20 eV."]}, "run_times": {"this_property": ["Our DFT code, r²SCAN single point with density of states (4 atoms, 10×10×10 k-mesh, 18×18×18 k-mesh for the density of states): 12 s on 4 vCPUs (AMD EPYC)."]}}